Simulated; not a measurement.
{"material": "amorphous Pr₀.₆Ti₀.₄O₁.₀₃N₀.₄₄ on GaN", "family": "amorphous insulators on GaN and silicon carbide", "design": {"channel": "GaN", "host": "Pr", "guest": "Ti", "share": 0.4, "nitrogen": 0.3}, "what": "one cell of amorphous Pr₀.₆Ti₀.₄O₁.₀₃N₀.₄₄", "formula": "Pr24Ti16N18O41", "method": "Quenched from the melt with the learned potential PET-MAD, which also gave the vibrations, and relaxed with its cell in r²SCAN (our DFT code). The gap with vibrations is from one snapshot, so its difference from the gap at rest is noisy. A gap is at Γ. It passes over one filled level for every 20 anions, and up to as many empty ones that are spread over fewer than ten atoms. The optical permittivity is from r²SCAN in VASP.", "check_against_measurements": {"summary": "Barriers for holes were compared with 18 photoemission values from three groups, mostly of simple oxides on GaN. A change of insulator within one group's values was 0.63 eV off, against 1.03 eV for predicting no change, but among the metal oxides alone it was hardly better than predicting no change. Barriers for electrons failed the same check (1.6 eV off, no better than no change), and oxynitrides, the interface's own dipole and the other properties are unchecked.", "properties": {"barrier for holes": {"bar": "missed, with an error in a change of 0.63 eV, where 0.5 was allowed and predicting no change gives 1.03", "least_change_taken_as_resolved": "0.65 eV"}}, "failed": {"barrier for electrons": "an error in a change of 1.63 eV, against a bar of 0.50 and 1.60 for predicting no change"}}, "known_limit": "Against 12 measured cases on GaN and SiC, ten of this method's conduction edges were within about 0.8 eV, as often high as low. MgO's was about 3 eV too low, and that of an oxide of Al and Ti 1.5 eV too high. So a change in the barrier for electrons between insulators was no better than predicting none. Where our DFT code holds a lanthanide's 4f shell in the core, it uses pslibrary's PAW files with an added f projector. That projector was set by agreement with VASP, so a repeat in VASP isn't wholly independent.", "caveats": ["The learned potential treated Pr as La. DFT has Pr with its 4f shell in the core, so the edges leave out any 4f levels.", "By our own rule, a cell is partly crystallised if its cations' strongest Bragg peak is over half a perfect crystal's. Glassy ones have 0.15 to 0.4 of it, and some lie between.", "The hybrid's gaps of these glasses can miss those of real films by about 2 eV either way. Silica's is 9.9 eV against a measured 8.9 (Afanas'ev and Stesmans, 2000), and MgO's barriers on GaN are 2.3 eV for holes and 0.1 for electrons, against a measured 1.2 and 2.8 (Supardan and colleagues, 2019)."], "quench_ps": 14.1, "partly_crystallised": false, "density_g_cm3": 5.264, "optical_permittivity_zz": 4.681, "gap_ev": {"r2scan": 2.805, "hse06": 3.684, "dielectric_dependent_pbe0": 4.141, "dielectric_dependent_pbe0_with_vibrations": 4.268}, "cations": {"Pr": {"anions_around": 6.667, "median_bond_angstrom": 2.493}, "Ti": {"anions_around": 4.375, "median_bond_angstrom": 1.882}}, "largest_force_left_ev_angstrom": 0.227, "structure_from_learned_potential": {"lattice_angstrom": [[11.726, 0.0, 0.0], [0.0, 11.726, 0.0], [0.0, 0.0, 11.726]], "sites_fractional": [["O", 0.9266, 0.2544, 0.6701], ["Pr", 0.193, 0.1625, 0.604], ["Pr", 0.4706, 0.4741, 0.2167], ["O", 0.923, 0.9338, 0.2608], ["N", 0.7328, 0.5689, 0.2587], ["Ti", 0.7676, 0.9073, 0.2311], ["O", 0.2798, 0.1411, 0.2663], ["Pr", 0.4465, 0.1855, 0.8327], ["Ti", 0.1877, 0.7124, 0.0087], ["N", 0.3747, 0.4184, 0.381], ["Pr", 0.7541, 0.376, 0.3155], ["O", 0.8717, 0.4102, 0.4856], ["O", 0.5189, 0.0466, 0.349], ["O", 0.965, 0.8891, 0.7895], ["N", 0.061, 0.6614, 0.9296], ["Pr", 0.6673, 0.6422, 0.4646], ["O", 0.7255, 0.4809, 0.9578], ["O", 0.167, 0.9206, 0.5877], ["Pr", 0.8212, 0.7835, 0.6921], ["O", 0.4765, 0.6342, 0.3644], ["O", 0.7397, 0.0577, 0.203], ["Pr", 0.6838, 0.6724, 0.0614], ["O", 0.8416, 0.7559, 0.1613], ["O", 0.4311, 0.2189, 0.0303], ["Ti", 0.5974, 0.959, 0.8079], ["O", 0.5391, 0.8172, 0.8382], ["O", 0.6298, 0.8489, 0.1467], ["N", 0.1723, 0.3488, 0.2405], ["Pr", 0.9148, 0.2028, 0.4813], ["Ti", 0.2217, 0.3964, 0.3856], ["Pr", 0.5623, 0.1377, 0.1536], ["Ti", 0.0309, 0.399, 0.1893], ["N", 0.1327, 0.7817, 0.3759], ["O", 0.3288, 0.4537, 0.0684], ["O", 0.8684, 0.6888, 0.4314], ["O", 0.855, 0.0136, 0.5529], ["O", 0.7012, 0.2135, 0.5126], ["Pr", 0.4807, 0.6721, 0.7171], ["O", 0.7377, 0.9554, 0.7461], ["O", 0.5001, 0.6104, 0.0672], ["N", 0.7963, 0.7055, 0.8828], ["Ti", 0.11, 0.1848, 0.2885], ["Pr", 0.5024, 0.3054, 0.4818], ["O", 0.0546, 0.349, 0.0401], ["Ti", 0.8686, 0.6471, 0.2766], ["Pr", 0.6538, 0.0083, 0.5326], ["Pr", 0.8912, 0.0775, 0.7842], ["O", 0.6458, 0.2859, 0.8167], ["Pr", 0.2502, 0.2684, 0.0686], ["Ti", 0.0406, 0.6025, 0.7839], ["O", 0.7014, 0.8725, 0.3659], ["Pr", 0.9767, 0.9015, 0.4459], ["O", 0.0041, 0.6895, 0.6532], ["N", 0.158, 0.8682, 0.0142], ["Ti", 0.7818, 0.5604, 0.8304], ["Ti", 0.2436, 0.8236, 0.4939], ["O", 0.8671, 0.2546, 0.9127], ["N", 0.2018, 0.5558, 0.4171], ["N", 0.0027, 0.5555, 0.2596], ["N", 0.3668, 0.1541, 0.51], ["Ti", 0.7301, 0.3217, 0.9411], ["Pr", 0.4047, 0.8878, 0.98], ["O", 0.0902, 0.1056, 0.7751], ["Ti", 0.3661, 0.0733, 0.3815], ["N", 0.4217, 0.5009, 0.8275], ["Pr", 0.1837, 0.9276, 0.2062], ["O", 0.7079, 0.2652, 0.0832], ["Pr", 0.0184, 0.5301, 0.5299], ["Pr", 0.4968, 0.8378, 0.2958], ["Ti", 0.3848, 0.5624, 0.9654], ["Pr", 0.7512, 0.3735, 0.6432], ["Pr", 0.9414, 0.8272, 0.984], ["Pr", 0.8947, 0.1496, 0.1014], ["N", 0.3207, 0.7038, 0.9187], ["N", 0.2787, 0.2897, 0.7558], ["N", 0.151, 0.4975, 0.7338], ["O", 0.3295, 0.9168, 0.3991], ["Pr", 0.0454, 0.3317, 0.8195], ["O", 0.403, 0.488, 0.5959], ["N", 0.9138, 0.4934, 0.7711], ["Ti", 0.3056, 0.442, 0.7275], ["N", 0.0739, 0.0919, 0.4086], ["N", 0.3428, 0.716, 0.5572], ["O", 0.5668, 0.035, 0.9383], ["O", 0.5692, 0.3078, 0.2811], ["Pr", 0.1645, 0.9217, 0.7954], ["O", 0.3289, 0.018, 0.857], ["O", 0.2226, 0.691, 0.17], ["O", 0.8814, 0.0117, 0.9751], ["O", 0.6931, 0.5771, 0.6961], ["Ti", 0.3614, 0.5784, 0.4692], ["O", 0.5334, 0.0453, 0.6986], ["O", 0.0943, 0.1113, 0.1505], ["Ti", 0.1413, 0.6451, 0.2943], ["O", 0.6332, 0.7925, 0.5882], ["O", 0.3804, 0.9272, 0.1697], ["N", 0.9541, 0.2808, 0.2674], ["O", 0.6439, 0.4491, 0.4805], ["O", 0.1301, 0.3268, 0.4958]]}, "structure_after_r2scan": {"lattice_angstrom": [[12.385, -0.224, -0.119], [-0.224, 11.403, 0.413], [-0.119, 0.413, 11.313]], "sites_fractional": [["O", 0.9079, 0.2561, 0.7076], ["Pr", 0.2429, 0.186, 0.6783], ["Pr", 0.4926, 0.4675, 0.2139], ["O", 0.8327, 0.9509, 0.3253], ["N", 0.7383, 0.5497, 0.2748], ["Ti", 0.7199, 0.8665, 0.2414], ["O", 0.2565, 0.1253, 0.2338], ["Pr", 0.4943, 0.3395, 0.8755], ["Ti", 0.2313, 0.7367, 0.9824], ["N", 0.3689, 0.4082, 0.359], ["Pr", 0.7622, 0.3399, 0.3218], ["O", 0.8775, 0.388, 0.489], ["O", 0.4743, 0.0822, 0.3635], ["O", 0.9506, 0.8676, 0.794], ["N", 0.1145, 0.7036, 0.8831], ["Pr", 0.6614, 0.6176, 0.4695], ["O", 0.8031, 0.4628, 0.0259], ["O", 0.1627, 0.835, 0.5752], ["Pr", 0.8259, 0.753, 0.6833], ["O", 0.484, 0.6147, 0.3547], ["O", 0.6833, 0.9962, 0.1579], ["Pr", 0.6985, 0.6373, 0.0702], ["O", 0.8365, 0.7576, 0.1739], ["O", 0.4451, 0.2928, 0.0683], ["Ti", 0.5748, 0.0932, 0.7715], ["O", 0.5155, 0.9489, 0.7506], ["O", 0.6072, 0.77, 0.1694], ["N", 0.1583, 0.3294, 0.2715], ["Pr", 0.9608, 0.1973, 0.5226], ["Ti", 0.2398, 0.3326, 0.4179], ["Pr", 0.5413, 0.1371, 0.16], ["Ti", 0.0298, 0.3844, 0.2032], ["N", 0.1088, 0.7811, 0.3351], ["O", 0.3286, 0.514, 0.0597], ["O", 0.8482, 0.6939, 0.4356], ["O", 0.8683, 0.9671, 0.5862], ["O", 0.7294, 0.1908, 0.4781], ["Pr", 0.4732, 0.7505, 0.6993], ["O", 0.7122, 0.0905, 0.725], ["O", 0.5469, 0.5326, 0.0076], ["N", 0.7954, 0.6809, 0.8889], ["Ti", 0.0904, 0.155, 0.2822], ["Pr", 0.4976, 0.2705, 0.4702], ["O", 0.0749, 0.3646, 0.0492], ["Ti", 0.8649, 0.634, 0.2913], ["Pr", 0.7024, 0.9925, 0.5118], ["Pr", 0.8885, 0.0584, 0.8049], ["O", 0.6952, 0.3593, 0.8553], ["Pr", 0.2601, 0.3216, 0.0853], ["Ti", 0.0537, 0.6055, 0.7708], ["O", 0.6326, 0.8565, 0.3754], ["Pr", 0.9859, 0.8879, 0.4435], ["O", 0.9922, 0.6733, 0.6317], ["N", 0.2118, 0.8946, 0.9762], ["Ti", 0.8023, 0.5261, 0.8473], ["Ti", 0.2361, 0.7697, 0.4669], ["O", 0.8848, 0.2227, 0.9574], ["N", 0.2163, 0.5899, 0.4116], ["N", 0.9981, 0.543, 0.2709], ["N", 0.3053, 0.1883, 0.4736], ["Ti", 0.7744, 0.3133, 0.9919], ["Pr", 0.3981, 0.9544, 0.932], ["O", 0.074, 0.1071, 0.7367], ["Ti", 0.3271, 0.0727, 0.3712], ["N", 0.417, 0.5382, 0.7942], ["Pr", 0.2001, 0.9239, 0.1792], ["O", 0.7218, 0.2359, 0.1237], ["Pr", 0.0267, 0.5085, 0.5172], ["Pr", 0.4668, 0.8194, 0.2945], ["Ti", 0.4162, 0.5883, 0.9472], ["Pr", 0.7411, 0.3317, 0.6448], ["Pr", 0.9464, 0.7821, 0.9822], ["Pr", 0.8665, 0.0846, 0.1422], ["N", 0.3814, 0.7464, 0.9168], ["N", 0.2824, 0.3196, 0.8344], ["N", 0.1408, 0.4935, 0.7181], ["O", 0.302, 0.9051, 0.3764], ["Pr", 0.0403, 0.3276, 0.8438], ["O", 0.333, 0.425, 0.5807], ["N", 0.9456, 0.5009, 0.8337], ["Ti", 0.2885, 0.4571, 0.7343], ["N", 0.0783, 0.0753, 0.4224], ["N", 0.372, 0.7084, 0.5274], ["O", 0.5421, 0.1229, 0.9237], ["O", 0.5757, 0.3012, 0.2823], ["Pr", 0.1394, 0.9059, 0.7645], ["O", 0.2996, 0.0187, 0.7626], ["O", 0.2113, 0.7056, 0.1468], ["O", 0.8883, 0.9655, 0.9934], ["O", 0.7572, 0.5455, 0.6847], ["Ti", 0.3594, 0.5534, 0.4562], ["O", 0.5261, 0.2275, 0.6888], ["O", 0.0533, 0.0457, 0.1733], ["Ti", 0.1331, 0.6419, 0.2759], ["O", 0.643, 0.7744, 0.613], ["O", 0.4079, 0.9603, 0.1432], ["N", 0.9511, 0.2508, 0.2663], ["O", 0.6281, 0.4219, 0.4959], ["O", 0.1193, 0.3268, 0.528]]}, "run_times": ["r²SCAN and HSE06 on the channel's crystal in our DFT code (4 atoms): 11 s on 16 vCPUs (Intel Xeon).", "melt, quench and vibrations of the glass with PET-MAD, 6 runs (99 atoms): 926 to 1,402 s each on 4 vCPUs (AMD EPYC, Intel Xeon).", "r²SCAN relaxation of the glass in our DFT code, 6 runs (99 atoms): 269 to 1,143 s each on 16 vCPUs (Intel Xeon).", "levels of the glass in our DFT code, once with HSE06 and twice with dielectric-dependent PBE0, 6 runs (99 atoms): 393 to 760 s each on 16 vCPUs (Intel Xeon).", "melt and quench of the insulator on the channel with PET-MAD, 10 runs (280 atoms): 1,104 to 1,609 s each on 16 vCPUs (AMD EPYC).", "r²SCAN relaxation of the stack in our DFT code, 10 runs (370 atoms): 671 to 1,800 s each on 16 vCPUs (Intel Xeon)."]}